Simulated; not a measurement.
{"property": "binding of a point defect to a dislocation", "host": "SiC", "host_structure": "zinc-blende", "dislocation": "perfect screw dislocation", "burgers_vector": "1/2⟨110⟩, 3.08 Å long", "line": "⟨110⟩", "form": "glide set, reconstructed with a double period, which in r²SCAN lies 0.05 eV/Å above the lowest form found", "defect": "N in place of Si", "series": ["Substitutes for Si, and its vacancy, at the perfect screw dislocation (glide set) in 3C-SiC, by defect", "N in place of Si at the dislocations of 3C-SiC, by dislocation"], "definition": "The defect's energy in the perfect crystal less that at its best place found at the core, each over the same cell without it, so that a positive value means attraction. The defect is defined by the atoms added and removed, and may take any shape. The main value has the Fermi level at the middle of each method's own gap, and on each side the charge that HSE06 makes stable there, among those found. The cores' own bands keep their filling. The guest has left its site and is bonded to Si, as when it changes places with a neighbour, both at the core and in the perfect crystal. No start had the guest and that neighbour far apart, which may be lower still.", "cell": "A periodic cell of 576 atoms, 12.3 Å long along the line, has two straight dislocations of opposite sign. Each lies 15 Å from the nearest other, and the cell was strained to cancel its mean stress, except along the line. They were begun undissociated, and the cell is too small for widely split partials. One dislocation takes the defect.", "method": "Plane-wave PAW DFT in our DFT code, at 0 K, with no vibrations or spin–orbit coupling. Every run has a cutoff of 330 eV (the middle of its fade, and below the program's default for many elements) and Gaussian smearing of 0.01 eV. r²SCAN relaxed the structures, at its own lattice. The values in HSE06 and a dielectric-dependent r²SCAN hybrid (15.3% exact exchange, which is 1/ε∞ in r²SCAN) are single points on those. Each supercell's energy follows our DFT code's search for lower electronic states, magnetic ones included. The reference is a perfect supercell of 576 atoms with the same length along the line. Forces are under 0.02 eV/Å, at the k-point (¼, ¼, ¼). Charged cells have Kumagai and Oba's correction, with r²SCAN's static permittivity (a mean of 9.8), and the two cells are aligned by the potential at the atoms farthest from the cores. A charge counts only where our own test finds its carriers bound to the defect, and not spread through the cell or along a core. A carrier that only a hybrid's own relaxation would trap is missed.", "search": "At the core the learned potential PET-MAD made 62 relaxations, from unlike sites and from random leaps. At each charge of the main search another learned potential relaxed 42 starts. DFT relaxed 38 structures: the lowest of those and some sites picked for their strain or bonding, and at other charges its own lowest and some with a bond opened, and some in which the guest had changed places with a neighbour, on selected bonds only. The perfect crystal was searched likewise, with 11 in DFT, some from such a change of places.", "known_errors": "This kind of calculation missed its small check against measurements. In Si, r²SCAN binds neutral O 44% and neutral B 90% more strongly than measured, and neutral Au 53% more weakly, though measurements average over sites. A weaker check of sites, mostly against images of nitride alloys, passed with 9 of 10: in eight cases in GaN, AlN and diamond (four from one experiment) r²SCAN puts the solute on the observed side of the core, as its size alone would, and in GaN it picks the dislocation that gathers more Al, but not the one that gathers more Mg. Binding energies in other hosts, and the charge levels, are unchecked. In 15 repeats, a cell with 1.8 times the atoms changed r²SCAN's binding by 0.025 eV (3%) on average, and by up to 0.08 eV (20%) for a charged dopant in GaAs. In 5, a longer line changed it by 0.016 eV (1%) on average. In 29 random cases, two searches from different seeds, one twice as wide and neither with exchanges of atoms, gave main values within 0.05 eV in 25. For a vacancy and an interstitial in SiC they differed by 0.6 and 0.7 eV (19 and 66%). In 6 cases the energy at some charge differed by over 0.1 eV, so the other charges and the levels are less sure. On 67 bindings in 14 semiconductors, r²SCAN in VASP differed by 0.024 eV (2%) on average, and at most by 0.18 eV (43%), for Cu in InP. That leaves out five in which VASP ended in another spin state, and those in which it gave no value. In 58 tests of r²SCAN, PBEsol and RPBE on small cells, these settings gave forces within 0.5% of those at 600 eV with the default cores.", "doubts": ["Some of these results are doubtful; see the notes after them."], "charge": {"at_the_core": 1, "in_the_perfect_crystal": 1}, "binding_energy_eV": {"r²SCAN": 2.0, "HSE06": 1.78, "dielectric-dependent r²SCAN hybrid": 2.1}, "agreement": "All find attraction. They span 0.32 eV, or 16% of their mean size.", "by_charge": {"+2": {"r²SCAN at the core": "3 Si at 1.74–1.85 Å, 1.0 μB, but not stable while the clean core is neutral, so the core itself may hold these carriers", "r²SCAN in the perfect crystal": "not calculated"}, "+1": {"r²SCAN at the core": "3 Si at 1.74–1.84 Å, 0.0 μB", "r²SCAN in the perfect crystal": "3 Si at 1.78–1.79 Å, 0.0 μB", "binding_eV": {"r²SCAN": 2.0, "HSE06": 1.78}}, "0": {"r²SCAN at the core": "3 Si at 1.74–1.83 Å, 1.0 μB", "r²SCAN in the perfect crystal": "3 Si at 1.77 Å, 1.0 μB", "binding_eV": {"r²SCAN": 2.3, "HSE06": 2.07}}, "−1": {"r²SCAN at the core": "3 Si at 1.74–1.83 Å, 0.0 μB", "r²SCAN in the perfect crystal": "3 C at 1.56–1.57 Å, 0.0 μB, and metastable, as freeing carriers to a band gains 3.81 eV"}, "−2": {"r²SCAN at the core": "2 C + 1 Si at 1.41–1.82 Å, 1.0 μB, but not stable while the clean core is neutral, so the core itself may hold these carriers", "r²SCAN in the perfect crystal": "not calculated"}, "−3": {"r²SCAN at the core": "leaves electrons in a band", "r²SCAN in the perfect crystal": "not calculated"}}, "charge_levels": {"about": "Transitions between the charges that count, in eV above the perfect crystal's valence edge, so with no shallow, hydrogen-like ones. HSE06 has only the charges that r²SCAN makes stable, or nearly so, in or near its gap, at the core or in the crystal. The core's are given only within the window in which the clean core stays neutral, as judged by the clean array's bands and by opening a bond to trap two carriers.", "r²SCAN": {"crystal's_gap": 1.72, "in_the_perfect_crystal": {"+1/0": 1.31}, "window": [0.28, 1.72], "at_the_core": {"+1/0": 1.01, "0/−1": 1.6}, "binding_eV_with_the_Fermi_level_at_the_window's_ends": [2.0, 2.42]}, "HSE06": {"crystal's_gap": 2.23, "in_the_perfect_crystal": {"+1/0": 1.73}, "window": [0.49, 2.23], "at_the_core": {"+1/0": 1.45, "0/−1": 1.95}, "binding_eV_with_the_Fermi_level_at_the_window's_ends": [1.78, 2.35]}}, "by_place": {"about": "r²SCAN's binding at each unlike place that it relaxed, with the charge +1 there and in the perfect crystal. In the crystal the guest has changed places with a neighbour, so a place where it has kept its site is omitted, unless that is the best. Where the guest has left its site, x and y are its own, and the volume is that site's.", "columns": ["x from the core's middle (Å)", "y", "the clean site's volume (% over the crystal's)", "nearest atoms", "binding (eV)"], "rows": [[-0.7, 2.6, 17.9, "3 Si at 1.74–1.84 Å", 2.0], [3.2, -0.4, 9.0, "3 Si at 1.75–1.76 Å", 1.03], [0.3, -0.2, 17.9, "1 C + 2 Si at 1.51–1.80 Å", 0.88], [-0.7, 2.6, 18.1, "3 Si at 1.75–1.83 Å", 0.71], [-2.3, 0.0, 18.1, "1 C + 2 Si at 1.62–1.93 Å", 0.52], [-2.3, -0.3, 17.9, "1 C + 2 Si at 1.52–1.82 Å", 0.06], [3.0, -0.2, 0.5, "1 C + 3 Si at 1.61–2.01 Å", -0.06]]}, "structures_in_r²SCAN": {"about": "Of the main states. Atoms are given in Å from the guest, with z along the line, and at the core y normal to {111}. The crystal's nearest neighbours are 1.89 Å apart. A Löwdin charge depends on its basis, and suits only a comparison of the two places.", "clean_core": {"period_ang": 6.16, "in_6.16_ang_of_line": {"rings_of_3_4_5_or_7_atoms": {"5": 4, "7": 8}, "atoms_without_their_four_usual_neighbours": {"C bonded to 1 C and 3 Si": 2, "Si bonded to 3 C and 1 Si": 2}}, "shortest_and_longest_bonds_ang": {"Si–C": [1.82, 2.04], "C–C": [1.68, 1.68], "Si–Si": [2.52, 2.52]}, "least_and_greatest_bond_angle_deg": [89, 128]}, "at_the_core": {"ang_from_the_core's_middle": 2.7, "clean_site's_Voronoi_volume_percent_over_the_crystal's": 17.9, "clean_site's_neighbours": {"C": 3, "Si": 1}, "electron's_potential_energy_at_the_clean_site_over_the_far_atoms'_eV": 0.23, "nearest_atoms": "3 Si at 1.74–1.84 Å", "ang_off_its_site": 2.17, "host_atoms_that_moved_over_0.3_bonds": 3, "Lowdin_charge_e": -0.95, "moment_added_to_the_cell_muB": 0.0, "charge_correction_eV": 0.1, "shape": "The guest has left its site and is bonded to Si, as when it changes places with a neighbour. The clean site is the one that it has left.", "atoms": ["N 0.00 0.00 0.00", "Si -0.91 0.48 -1.40", "Si 1.74 0.34 -0.32", "Si -0.88 0.40 1.57", "C 1.80 2.22 -0.26", "C -0.17 -2.58 1.26", "C -2.63 -0.23 -1.16", "C 2.66 -0.35 1.10", "C -0.92 2.27 1.56", "C -0.92 2.32 -1.52", "C -0.03 -0.18 -3.00", "C 0.01 -0.19 3.10", "C 0.98 -2.97 0.60", "C -2.65 -0.26 1.86", "Si 0.88 2.87 1.35", "Si 1.80 0.33 2.76", "C 2.70 -0.35 -1.98", "C -1.62 -2.84 0.81", "Si -0.16 -1.98 -2.73"]}, "in_the_perfect_crystal": {"nearest_atoms": "3 Si at 1.78–1.79 Å", "ang_off_its_site": 2.13, "host_atoms_that_moved_over_0.3_bonds": 1, "Lowdin_charge_e": -0.94, "moment_added_to_the_cell_muB": 0.0, "charge_correction_eV": 0.09, "shape": "The guest has left its site and is bonded to Si, as when it changes places with a neighbour.", "atoms": ["N 0.00 0.00 0.00", "Si 1.73 0.43 0.00", "Si -0.86 0.43 -1.50", "Si -0.86 0.43 1.50", "C 0.00 -2.60 0.00", "C -0.89 2.30 -1.54", "C -0.89 2.30 1.54", "C 1.78 2.30 0.00", "C 2.62 -0.24 -1.52", "C 2.62 -0.24 1.52", "C -2.62 -0.24 -1.51", "C -2.62 -0.24 1.52", "C 0.00 -0.24 -3.04", "C 0.00 -0.24 3.04", "C -1.52 -2.75 0.00", "C 0.76 -2.75 -1.32", "C 0.76 -2.75 1.32"]}}, "notes_on_the_results": {"doubts": ["Atoms over two bonds from the defect moved by up to 0.9 Å, so the core has shifted or been rebuilt, and the value holds for one defect in each 12 Å of line."]}, "run_times": ["r²SCAN relaxation of the host alone in the dipole's cell, with a search for lower electronic states, in our DFT code (576 atoms): 334 s on 16 vCPUs (AMD EPYC).", "a search of a defect's sites and shapes, with the learned potential PET-MAD, 2 runs (576 atoms): 448 to 690 s each on 16 vCPUs (AMD EPYC, Intel Xeon).", "r²SCAN relaxation of the defect in the dipole's cell, with a search for lower electronic states, in our DFT code, 38 runs (576 atoms): 18 to 98 s each on one H100.", "relaxations with a learned potential, and not DFT, 10 runs (576 atoms): 5 to 16 s each on one shared H100.", "r²SCAN relaxation of the host after the guest has left, in the dipole's cell, with a search for lower electronic states, in our DFT code, 10 runs (576 atoms): 20 to 47 s each on one H100.", "HSE06 single point of the defect in the dipole's cell, with a search for lower electronic states, in our DFT code, 4 runs (576 atoms): 32 to 50 s each on one H100.", "HSE06 single point of the host alone in the dipole's cell, with a search for lower electronic states, in our DFT code (576 atoms): 31 s on one H100.", "r²SCAN relaxation of carriers that the clean core traps, in the dipole's cell, with a search for lower electronic states, in our DFT code, 4 runs (576 atoms): 308 to 1,838 s each on 16 vCPUs (AMD EPYC).", "HSE06 single point of carriers that the clean core traps, in the dipole's cell, with a search for lower electronic states, in our DFT code (576 atoms): 28 s on one H200.", "HSE06 single point of carriers that the clean core traps, in the dipole's cell, with a search for lower electronic states, in our DFT code (576 atoms): 31 s on one H100.", "dielectric-dependent r²SCAN hybrid single point of the defect in the dipole's cell, with a search for lower electronic states, in our DFT code (576 atoms): 49 s on one H100.", "dielectric-dependent r²SCAN hybrid single point of the host alone in the dipole's cell, with a search for lower electronic states, in our DFT code (576 atoms): 40 s on one H200.", "r²SCAN relaxation of the host alone in the perfect supercell, with a search for lower electronic states, in our DFT code (576 atoms): 245 s on 16 vCPUs (AMD EPYC).", "r²SCAN relaxation of the defect in the perfect supercell, with a search for lower electronic states, in our DFT code, 11 runs (576 atoms): 19 to 56 s each on one H100.", "HSE06 single point of the defect in the perfect supercell, with a search for lower electronic states, in our DFT code, 2 runs (576 atoms): 33 to 43 s each on one H100.", "HSE06 single point of the host alone in the perfect supercell, with a search for lower electronic states, in our DFT code (576 atoms): 29 s on one H200.", "dielectric-dependent r²SCAN hybrid single point of the defect in the perfect supercell, with a search for lower electronic states, in our DFT code (576 atoms): 40 s on one H100.", "dielectric-dependent r²SCAN hybrid single point of the host alone in the perfect supercell, with a search for lower electronic states, in our DFT code (576 atoms): 36 s on one H200."]}